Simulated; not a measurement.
{"material": "amorphous SiO₂/largely crystalline HfO₂ with an oxide layer of 75% In and 25% Ho", "family": "dipole layers between amorphous silica and largely crystalline hafnia", "design": {"dopant": "Ho", "codopant": "In", "share": 75}, "added_cations_1e14_per_cm2": {"Ho": 1.81, "In": 5.44}, "method": "Learned potentials made this structure. NEP89 quenched the two films, and PET-MAD relaxed them, and then, with every mass set to 25 u, melted the middle of the stack at 5000 K, held it at 3200 K for 4.5 ps, cooled it to 1400 K in 9 ps and then to 100 K, and relaxed it. r²SCAN in our DFT code at 500 eV (PAW, Γ point, dipole correction) then relaxed it for up to 12 steps, towards 0.12 eV/Å. Atoms tagged 0 stayed where the potentials put them, and those tagged 2 moved as one body. The undoped stacks' and crystalline oxides' values were calculated beforehand in our DFT code, with the same PAW files. A threshold shift is the vacuum step of a blank, which is the same stack with a layer of HfO₂, less this stack's. The learned potential is poor for open 4f shells, so it melted Y in place of Ho, and only the DFT relaxation tells the two apart. There Ho is trivalent, with its 4f electrons held in the core, so their levels are left out of the gap.", "check_against_measurements": "This method missed its check: for six elements, differences between mean shifts were 0.32 V off, where 0.25 was allowed and predicting no change gives 0.44. That supports a large change's direction, and not its size. The other quantities are unchecked. No measured shift was compared for Ho. No measured shift was compared for In.", "limits": "There is no silicon channel, gate metal or fixed charge, and the layer was put at the interface by hand. The potentials have no explicit long-range electrostatics. PET-MAD's energies favour large dipoles more than r²SCAN's do, so it probably exaggerates differences between layers. The slab's free faces can set its gap. The melt's height is fixed by an assumed volume for each oxide, which the added thickness mostly repeats.", "note": "This is one small glass. Its step scatters from glass to glass by 0.6 to 1.2 V, depending on the layer, so only the mean of many is a prediction. A state's shares are as our DFT code divides it among the atoms, and another division would give other shares.", "caution": "Some of these results are doubtful; see the notes after them.", "zero_of_the_shifts": "The blank only adds HfO₂ to HfO₂, which should shift nothing, yet its vacuum step lies 0.26 ± 0.05 V from that of the stack with no layer, for an unknown cause. So the zero of these shifts is unsure by about that much, and those from the blank were mostly more negative than the measured ones. This layer's mean shift is negative from the blank and positive from the stack with no layer, so the calculation doesn't show which way it moves a threshold.", "threshold_shift_of_all_cells_V": {"mean": -0.193, "standard_error": 0.067, "cells": 126, "mean_from_the_stack_with_no_layer": 0.059}, "r2SCAN": {"vacuum_step_hafnia_less_silica_eV": -0.447, "slab_gap_eV": 3.038, "highest_filled_state_shares": {"O": 0.95, "Si": 0.0, "Hf": 0.05, "In": 0.0, "Ho": 0.0}, "lowest_empty_state_shares": {"O": 0.58, "Si": 0.04, "Hf": 0.08, "In": 0.29, "Ho": 0.01}, "threshold_shift_V": -1.123, "largest_force_left_eV_per_angstrom": 1.22, "dopants": {"Ho": {"effective_coordination_number": 5.61, "oxygen_bond_angstrom": 2.295, "share_of_its_oxygens_on_Si": 0.57, "share_of_its_oxygens_on_Hf": 0.71}, "In": {"effective_coordination_number": 4.5, "oxygen_bond_angstrom": 2.112, "share_of_its_oxygens_on_Si": 0.44, "share_of_its_oxygens_on_Hf": 0.72}}, "Si_O_Si_bridges": 38, "oxygens_on_one_Si": 20, "O_O_bonds": 0}, "structure_from_the_learned_potentials": {"cell_angstrom": [10.5, 10.5, 29.0], "elements": "O Si Si O O Si Si O O Si O O O O O O Si Si O O O O O Si O O O O O Si O O Si Si Si O O O O O Si O Si O O Si O Si O O O O O O Si Si Si O Si O Si O O O O O Si Si Si O O O O O O O Hf O O Hf Hf O Hf O Hf O O Hf O O O Hf O O Hf O Hf O O Hf O O O O Hf O O O Hf Hf O O O Hf O Hf O Hf O O O Hf O Hf O Hf O O O Hf O O Hf O O Hf O Hf O O O Hf O O In O In O Ho In O O In O O O O O Ho O O O In In", "tags": "01110110100100100000110011110000010110001101001101000110001101001101100012212112121121211212222111121122221221122221211121122112121112212211212211111111111111111111", "positions_angstrom": [[3.617, 1.126, 7.331], [0.299, 2.216, 13.621], [5.971, 9.982, 16.716], [7.974, 0.904, 10.172], [2.63, 7.328, 5.504], [3.028, 8.787, 13.522], [1.388, 1.39, 10.798], [6.095, 4.151, 5.742], [3.747, 5.198, 16.573], [1.507, 3.139, 6.127], [9.418, 0.23, 5.958], [1.757, 8.129, 9.913], [2.141, 4.634, 5.888], [0.182, 6.115, 5.95], [5.409, 0.391, 10.767], [10.441, 2.784, 5.795], [6.279, 2.517, 5.932], [1.749, 6.162, 6.28], [7.219, 9.412, 6.81], [8.988, 1.961, 7.881], [3.021, 2.352, 16.116], [0.885, 3.326, 14.646], [2.459, 2.173, 5.23], [8.832, 9.543, 6.911], [4.182, 7.665, 13.833], [7.05, 9.203, 15.706], [3.872, 10.027, 12.895], [10.101, 9.0, 11.556], [9.32, 8.074, 6.515], [2.61, 7.685, 8.6], [4.846, 8.746, 6.271], [6.202, 2.205, 7.531], [6.778, 5.261, 6.732], [5.126, 9.729, 11.862], [9.443, 6.507, 6.886], [0.035, 1.33, 9.904], [6.796, 1.752, 12.413], [1.699, 2.822, 7.722], [9.465, 6.393, 8.518], [7.808, 2.2, 5.48], [1.174, 8.897, 11.217], [4.623, 8.405, 11.039], [3.26, 8.761, 6.048], [6.176, 6.342, 10.5], [5.09, 1.649, 5.215], [9.194, 1.832, 6.256], [2.648, 1.878, 9.881], [4.649, 2.022, 16.061], [9.324, 9.931, 8.41], [9.181, 5.757, 11.451], [3.969, 6.852, 8.914], [2.619, 8.9, 7.526], [6.53, 4.688, 8.232], [1.79, 10.383, 11.186], [6.61, 1.489, 10.852], [3.077, 2.262, 8.358], [6.088, 8.315, 7.177], [6.265, 6.781, 6.687], [8.647, 5.918, 12.944], [1.079, 2.248, 12.148], [3.602, 1.123, 5.7], [7.82, 4.827, 17.803], [8.343, 5.433, 6.387], [1.749, 6.509, 7.888], [9.868, 9.059, 14.977], [8.202, 7.486, 13.289], [5.746, 3.326, 8.609], [9.213, 0.909, 9.106], [5.184, 7.426, 9.873], [5.972, 8.356, 8.81], [3.092, 10.142, 5.198], [4.138, 3.494, 8.458], [7.814, 3.483, 15.661], [0.354, 7.886, 21.779], [0.403, 9.637, 23.734], [6.484, 9.415, 12.726], [1.769, 9.635, 22.259], [4.092, 7.695, 19.682], [5.69, 6.541, 15.578], [7.018, 2.629, 22.277], [8.737, 8.467, 16.816], [5.606, 0.884, 21.789], [3.663, 7.058, 15.786], [2.566, 3.999, 18.329], [9.61, 4.38, 23.369], [1.842, 8.187, 12.567], [8.462, 9.633, 23.799], [8.107, 4.492, 19.668], [0.449, 4.531, 17.296], [8.129, 4.378, 21.991], [6.821, 0.353, 17.771], [7.018, 6.13, 22.277], [3.204, 9.634, 23.793], [8.464, 6.133, 23.799], [1.769, 2.634, 22.256], [6.494, 9.645, 20.149], [0.714, 4.388, 19.47], [0.463, 0.71, 14.23], [3.964, 0.579, 19.346], [7.021, 9.631, 22.273], [9.592, 3.111, 19.589], [1.52, 9.31, 19.936], [5.648, 2.629, 23.75], [5.602, 4.378, 21.791], [1.768, 6.136, 22.259], [2.884, 7.886, 21.975], [2.69, 7.458, 17.55], [8.132, 7.881, 21.986], [9.608, 7.882, 23.369], [3.432, 5.947, 18.706], [8.033, 7.969, 18.558], [5.604, 7.874, 21.79], [8.462, 2.628, 23.802], [9.61, 0.882, 23.368], [5.648, 6.127, 23.75], [3.128, 9.191, 18.736], [0.352, 4.384, 21.778], [6.128, 7.7, 19.502], [9.745, 5.834, 19.629], [9.305, 9.898, 20.069], [0.405, 2.635, 23.735], [2.687, 1.871, 18.315], [5.051, 0.464, 15.78], [4.351, 4.383, 23.371], [5.647, 9.631, 23.74], [1.986, 4.181, 16.081], [1.903, 5.963, 20.074], [2.886, 0.883, 21.973], [9.814, 5.549, 14.013], [4.351, 7.882, 23.371], [0.724, 1.444, 17.767], [7.084, 6.143, 20.277], [5.963, 0.976, 19.526], [2.882, 4.387, 21.975], [0.404, 6.133, 23.736], [10.13, 8.255, 19.689], [0.357, 0.889, 21.777], [4.352, 0.882, 23.37], [6.93, 2.662, 20.078], [1.651, 2.466, 20.064], [8.135, 0.881, 21.982], [7.305, 3.098, 13.814], [3.205, 2.634, 23.786], [3.205, 6.136, 23.79], [0.392, 7.247, 14.668], [6.2, 2.868, 10.082], [8.047, 6.026, 9.842], [4.978, 2.453, 17.629], [8.901, 9.756, 13.105], [0.934, 10.402, 16.127], [2.66, 10.458, 17.268], [9.175, 2.365, 13.411], [10.311, 1.137, 19.685], [2.309, 8.798, 15.0], [9.439, 6.787, 16.244], [10.424, 9.029, 17.7], [5.413, 2.982, 14.993], [2.006, 6.039, 15.088], [5.969, 4.613, 16.729], [7.341, 4.956, 13.192], [5.095, 8.849, 17.503], [5.378, 5.936, 18.449], [6.317, 7.787, 14.095], [9.25, 4.755, 16.208]]}, "structure_after_r2SCAN": {"cell_angstrom": [10.5, 10.5, 29.0], "elements": "O Si Si O O Si Si O O Si O O O O O O Si Si O O O O O Si O O O O O Si O O Si Si Si O O O O O Si O Si O O Si O Si O O O O O O Si Si Si O Si O Si O O O O O Si Si Si O O O O O O O Hf O O Hf Hf O Hf O Hf O O Hf O O O Hf O O Hf O Hf O O Hf O O O O Hf O O O Hf Hf O O O Hf O Hf O Hf O O O Hf O Hf O Hf O O O Hf O O Hf O O Hf O Hf O O O Hf O O In O In O Ho In O O In O O O O O Ho O O O In In", "tags": "01110110100100100000110011110000010110001101001101000110001101001101100012212112121121211212222111121122221221122221211121122112121112212211212211111111111111111111", "positions_angstrom": [[3.617, 1.126, 7.331], [0.625, 1.647, 13.742], [6.802, 9.502, 16.632], [8.051, 0.956, 10.12], [2.63, 7.328, 5.504], [3.516, 8.397, 13.508], [1.532, 1.228, 10.816], [6.095, 4.151, 5.742], [4.36, 4.6, 16.506], [1.507, 3.139, 6.127], [9.418, 0.23, 5.958], [1.808, 8.049, 9.937], [2.141, 4.634, 5.888], [0.182, 6.115, 5.95], [5.61, 0.258, 10.884], [10.441, 2.784, 5.795], [6.279, 2.517, 5.932], [1.749, 6.162, 6.28], [7.219, 9.412, 6.81], [8.988, 1.961, 7.881], [3.617, 1.758, 15.916], [1.005, 2.834, 14.81], [2.459, 2.173, 5.23], [8.832, 9.543, 6.911], [4.666, 7.23, 13.679], [7.845, 8.708, 15.576], [4.274, 9.764, 13.089], [10.435, 8.904, 11.793], [9.32, 8.074, 6.515], [2.61, 7.685, 8.6], [4.846, 8.746, 6.271], [6.202, 2.205, 7.531], [6.778, 5.261, 6.732], [5.463, 9.545, 11.951], [9.443, 6.507, 6.886], [0.159, 1.187, 9.924], [6.972, 1.808, 12.342], [1.699, 2.822, 7.722], [9.465, 6.393, 8.518], [7.808, 2.2, 5.48], [1.458, 8.79, 11.324], [4.769, 8.333, 11.082], [3.26, 8.761, 6.048], [6.181, 6.255, 10.443], [5.09, 1.649, 5.215], [9.194, 1.832, 6.256], [2.713, 1.85, 9.878], [5.275, 1.507, 15.912], [9.324, 9.931, 8.41], [9.138, 5.174, 11.214], [3.969, 6.852, 8.914], [2.619, 8.9, 7.526], [6.53, 4.688, 8.232], [2.097, 10.26, 11.161], [6.699, 1.457, 10.831], [3.077, 2.262, 8.358], [6.088, 8.315, 7.177], [6.265, 6.781, 6.687], [9.206, 5.573, 12.737], [1.28, 1.964, 12.249], [3.602, 1.123, 5.7], [8.492, 4.1, 17.819], [8.343, 5.433, 6.387], [1.749, 6.509, 7.888], [10.53, 8.472, 15.006], [8.676, 7.096, 13.167], [5.746, 3.326, 8.609], [9.292, 0.901, 9.106], [5.211, 7.381, 9.858], [5.972, 8.356, 8.81], [3.092, 10.142, 5.198], [4.138, 3.494, 8.458], [8.328, 2.702, 15.768], [1.285, 7.151, 21.753], [1.334, 8.902, 23.708], [6.85, 9.124, 12.714], [2.7, 8.901, 22.233], [4.897, 7.049, 19.566], [6.211, 6.007, 15.424], [7.949, 1.894, 22.251], [9.461, 7.571, 16.656], [6.538, 0.149, 21.763], [4.193, 6.402, 15.588], [3.263, 3.354, 18.238], [10.54, 3.645, 23.343], [2.273, 7.986, 12.532], [9.393, 8.898, 23.773], [8.887, 3.751, 19.651], [1.14, 3.921, 17.342], [9.06, 3.644, 21.964], [7.637, -0.148, 17.716], [7.949, 5.395, 22.251], [4.136, 8.899, 23.767], [9.394, 5.398, 23.773], [2.7, 1.9, 22.23], [7.403, 8.908, 20.106], [1.514, 3.697, 19.477], [1.025, 0.185, 14.322], [4.846, -0.011, 19.254], [7.952, 8.896, 22.247], [10.429, 2.402, 19.598], [2.497, 8.593, 19.87], [6.579, 1.894, 23.724], [6.533, 3.644, 21.765], [2.699, 5.401, 22.233], [3.815, 7.151, 21.949], [3.52, 6.905, 17.425], [9.063, 7.146, 21.96], [10.539, 7.147, 23.343], [4.166, 5.341, 18.591], [8.37, 7.147, 18.146], [6.534, 7.14, 21.764], [9.393, 1.894, 23.776], [10.541, 0.147, 23.342], [6.58, 5.392, 23.724], [4.1, 8.614, 18.577], [1.283, 3.649, 21.751], [6.916, 6.954, 19.506], [10.574, 5.155, 19.603], [10.27, 9.021, 19.986], [1.336, 1.9, 23.708], [3.483, 1.235, 18.258], [5.867, -0.003, 15.689], [5.282, 3.648, 23.345], [6.578, 8.896, 23.714], [2.603, 3.555, 16.062], [2.707, 5.323, 20.03], [3.817, 0.148, 21.947], [10.714, 5.453, 13.141], [5.282, 7.147, 23.345], [1.442, 0.744, 17.762], [7.952, 5.433, 20.246], [6.849, 0.225, 19.55], [3.813, 3.653, 21.949], [1.335, 5.398, 23.709], [11.274, 7.457, 19.66], [1.288, 0.154, 21.751], [5.283, 0.147, 23.344], [7.81, 1.919, 20.062], [2.519, 1.749, 20.022], [9.066, 0.146, 21.956], [7.834, 2.656, 13.865], [4.136, 1.899, 23.76], [4.136, 5.401, 23.764], [1.042, 6.681, 14.437], [6.17, 2.8, 10.059], [8.024, 5.872, 9.763], [5.559, 1.966, 17.46], [9.338, 9.468, 13.456], [1.575, 9.725, 16.178], [3.404, 9.868, 17.192], [9.485, 1.417, 13.513], [11.105, 0.396, 19.703], [2.823, 8.18, 14.992], [9.994, 5.888, 15.854], [11.179, 8.0, 17.614], [5.962, 2.561, 14.884], [2.57, 5.328, 14.966], [6.615, 4.036, 16.694], [8.189, 4.528, 13.495], [5.882, 8.426, 17.435], [6.088, 5.116, 18.505], [6.815, 7.351, 13.969], [9.902, 3.861, 16.287]]}, "notes_on_the_results": {"known_limit": "Where our DFT code holds a lanthanide's 4f shell in the core, it uses pslibrary's PAW files with an added f projector. That projector was set by agreement with VASP, so a repeat in VASP isn't wholly independent. "}, "run_times": ["melt and quench of 2 cells with the learned potential PET-MAD, 64 runs (164 atoms): 1,989 to 6,169 s each on 4 vCPUs (AMD EPYC, Intel Xeon).", "r²SCAN relaxation in our DFT code, 128 runs (164 atoms): 141 to 1,187 s each on 16 vCPUs (AMD EPYC, Intel Xeon).", "HSE06 single point in our DFT code, 4 runs (164 atoms): 423 to 1,317 s each on 16 vCPUs (AMD EPYC, Intel Xeon)."]}